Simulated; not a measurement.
{"formula": "Ti2NiRhSb2", "space_group": "R3m", "property": "plasma frequency and Fermi velocity", "method": {"name": "r²SCAN", "program": "The DFT code and BoltzTraP2 26.3.1", "known_error": "In our tests on 28 metals, its plasma frequencies missed the measured ones by 13% in the median and were mostly too high, most of all in the magnets Fe and FeSn, at 1.7 and 2.6 times the measured."}, "notes": ["BoltzTraP2 interpolated the bands from 299 irreducible k-points. The sums over the Fermi surface are at 300 K, without spin–orbit coupling. The plasma frequency is Drude's, unscreened. All electrons are taken to have one mean free path λ, which isn't calculated. Correlations that make electrons heavier are left out.", "These are the figures of the magnetic order that is given, and can change much with that order.", "The remaining notes are on the crystal's structure and ground state.", "r²SCAN can give a metal moments that are too large, or that the real one lacks, and can choose the wrong order."], "caution": "The crystal's structure or ground state is in some doubt; see the notes after the results.", "structure": {"cell": {"a": 4.242, "c": 20.98}, "sites": [["Ti", "3a", 0, 0, 0], ["Ti", "3a", 0, 0, 0.4972], ["Ni", "3a", 0, 0, 0.1211], ["Rh", "3a", 0, 0, 0.6253], ["Sb", "3a", 0, 0, 0.244], ["Sb", "3a", 0, 0, 0.7511]], "relaxed_in": "r²SCAN", "starting_structure": "a calculated one, made by putting other elements into a structure from the Materials Project or the Crystallography Open Database and relaxing it with the learned potential PET-OMat"}, "values": {"plasma_frequency_eV": 1.08, "rms_fermi_velocity_1e5_m_per_s": 1.23, "resistivity_times_mean_free_path_1e-16_ohm_m2": 57.0, "lowest_plasma_frequency_eV": 0.5, "highest_plasma_frequency_eV": 1.28, "resistivity_times_mean_free_path_along_best_axis_1e-16_ohm_m2": 42.2, "resistivity_times_mean_free_path_along_worst_axis_1e-16_ohm_m2": 190}, "ground_state": {"method": "r²SCAN", "program": "dft", "energy_above_hull_meV_per_atom": 51, "magnetic_order": "antiferromagnetic", "kind_of_order_is_decided_in_this_method": false}, "notes_on_the_results": {"notes": ["The plasma frequency is 1.28 eV in the ab plane and 0.50 along c, with a root mean square of 1.08. On their own k-mesh, these sums have 0.54 states per eV and atom at the Fermi level.", "The resistivity times λ is 42.2 × 10⁻¹⁶ Ω m² in the ab plane and 190 along c, with a harmonic mean of 57.0.", "The remaining notes are on the crystal's structure and ground state.", "The magnetic order is undecided, since the lowest states are too close to rank with confidence."]}, "run_times": {"this_property": ["r²SCAN single point with band energies, 5 runs (12 atoms, 432 k-points, spin-polarised): from 27 s (bands at 49 k-points) to 72 s (bands at 320 k-points) on 16 vCPUs (AMD EPYC), summing to 4.5 min.", "BoltzTraP2, band interpolation and Boltzmann transport, 3 runs (12 atoms): from 4 s (12 bands, 49 irreducible k-points) to 5 s (14 bands, 299 irreducible k-points) on 4 vCPUs (AMD EPYC), summing to 14 s.", "Together these used 73 vCPU-minutes."]}}